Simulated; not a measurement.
{"formula": "Gd3Cu4Sn4", "space_group": "Immm", "property": "electric field gradients and quadrupole couplings", "method": {"name": "r²SCAN", "program": "dft", "known_error": "In our tests on 74 crystals, none a known magnet or with a U, 83 quadrupole couplings lay typically 10% from the measured ones, but small ones can be far off, and in four salts with nearly degenerate d orbitals Fe's Mössbauer splittings were mostly 1.6 to 3 times too large."}, "notes": ["The gradients are for atoms at rest. Vzz is the tensor's principal value of largest size. A coupling is the size of eQVzz/h, for the isotope's tabulated quadrupole moment Q (Stone, IAEA, INDC(NDS)-0833, 2021). A site's number counts its element's sites in the structure's order.", "Spin–orbit coupling is left out, which can move the gradients at and beside Gd and Sn. In our tests it moved some heavy elements' by next to nothing, and Bi's in Bi₂Se₃ by over half.", "The gradient at Gd1 and Gd2 is less sure than the known error says: in our tests on three metals, Gd's was 0.4 to 1.6 times the measured one.", "The gradients are those of the magnetic state, whose order, uneven filling of the orbitals or slight distortion can give a site a gradient or an asymmetry that the structure's symmetry forbids. Where it makes a site's atoms differ, the largest is given. An NQR line leaves out the hyperfine field of that order, which would split it.", "The remaining notes are on the crystal's structure and ground state.", "r²SCAN can choose the wrong magnetic order in a metal."], "caution": "The crystal's structure or ground state is in some doubt; see the notes after the results.", "values": {"sites": {"Gd1": {"Vzz_1e21_V_per_m2": -7.44, "asymmetry": 0.28, "isotope": "155Gd", "quadrupole_coupling_size_MHz": 228, "highest_NQR_line_MHz": 116}, "Gd2": {"Vzz_1e21_V_per_m2": 4.79, "asymmetry": 0.32, "isotope": "155Gd", "quadrupole_coupling_size_MHz": 147, "highest_NQR_line_MHz": 74.7}, "Cu": {"Vzz_1e21_V_per_m2": -1.81, "asymmetry": 0.66, "isotope": "63Cu", "quadrupole_coupling_size_MHz": 9.62, "highest_NQR_line_MHz": 5.15}, "Sn1": {"Vzz_1e21_V_per_m2": 10.5, "asymmetry": 0.55}, "Sn2": {"Vzz_1e21_V_per_m2": 10.8, "asymmetry": 0.59}}}, "structure": {"cell": {"a": 4.488, "b": 6.937, "c": 14.773}, "sites": [["Gd", "2a", 0, 0, 0], ["Gd", "4j", 0.5, 0, 0.3677], ["Cu", "8l", 0, 0.3151, 0.3306], ["Sn", "4h", 0, 0.2017, 0.5], ["Sn", "4i", 0, 0, 0.2166]], "relaxed_in": "r²SCAN", "starting_structure": "a measured one from the Crystallography Open Database"}, "ground_state": {"method": "r²SCAN", "program": "dft", "energy_above_hull_meV_per_atom": 0, "magnetic_order": "antiferromagnetic", "kind_of_order_is_decided_in_this_method": false}, "notes_on_the_results": {"notes": ["By Löwdin's projections, Cu's d orbitals hold 9.75 electrons, and dxy + dx²−y² − (dxz + dyz)/2 − dz² is +0.01, with z along the axis of Vzz. These counts move charge from anions to cations, so they compare only between sites with like neighbours, and to about 0.03 electron. A positive imbalance makes Vzz more positive, but uneven p orbitals, which aren't counted, often outweigh it.", "At Gd1, Gd2, Sn1 and Sn2, a coarser mesh of k-points may change the gradient by up to a quarter, or by 0.04 × 10²¹ V/m² where it is small.", "The remaining notes are on the crystal's structure and ground state.", "The magnetic order is undecided, since the lowest states are too close to rank with confidence."]}, "run_times": {"this_property": ["r²SCAN single point with electric field gradients, 2 runs (22 atoms, spin-polarised): 3.0 min (6×6×6 k-mesh) and 11 min (8×8×8 k-mesh) on 16 vCPUs (AMD EPYC).", "r²SCAN single point (22 atoms, 216 k-points, spin-polarised): 4.8 min on 16 vCPUs (AMD EPYC).", "Together these used 5.0 vCPU-hours."]}}